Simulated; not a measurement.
{"formula": "SrAu8Zn4", "space_group": "I4/mmm", "property": "plasma frequency and Fermi velocity", "method": {"name": "r²SCAN", "program": "The DFT code and BoltzTraP2 26.3.1", "known_error": "In our tests on 28 metals, its plasma frequencies missed the measured ones by 13% in the median and were mostly too high, most of all in the magnets Fe and FeSn, at 1.7 and 2.6 times the measured."}, "notes": ["BoltzTraP2 interpolated the bands from 574 irreducible k-points. The sums over the Fermi surface are at 300 K, without spin–orbit coupling. The plasma frequency is Drude's, unscreened. All electrons are taken to have one mean free path λ, which isn't calculated. Correlations that make electrons heavier are left out."], "values": {"plasma_frequency_eV": 5.83, "rms_fermi_velocity_1e5_m_per_s": 9.38, "resistivity_times_mean_free_path_1e-16_ohm_m2": 14.2, "lowest_plasma_frequency_eV": 5.69, "highest_plasma_frequency_eV": 5.9, "resistivity_times_mean_free_path_along_best_axis_1e-16_ohm_m2": 14.0, "resistivity_times_mean_free_path_along_worst_axis_1e-16_ohm_m2": 14.6}, "structure": {"cell": {"a": 9.247, "c": 5.401}, "sites": [["Sr", "2a", 0, 0, 0], ["Au", "8i", 0.338, 0, 0], ["Au", "8j", 0.2785, 0.5, 0], ["Zn", "8f", 0.25, 0.25, 0.25]], "relaxed_in": "r²SCAN", "starting_structure": "a calculated one from the Alexandria database"}, "ground_state": {"method": "r²SCAN", "program": "dft", "energy_above_hull_meV_per_atom": 0, "magnetic_order": "none"}, "notes_on_the_results": {"notes": ["The plasma frequency is 5.90 eV in the ab plane and 5.69 along c, with a root mean square of 5.83. On their own k-mesh, these sums have 0.26 states per eV and atom at the Fermi level.", "The resistivity times λ is 14.0 × 10⁻¹⁶ Ω m² in the ab plane and 14.6 along c, with a harmonic mean of 14.2."]}, "run_times": {"this_property": ["r²SCAN single point with band energies (13 atoms, 180 k-points, bands at 42 k-points): 24 s on 4 vCPUs (AMD EPYC).", "r²SCAN single point with band energies, 6 runs (13 atoms, 180 k-points): from 13 s (bands at 94 k-points) to 47 s (bands at 320 k-points) on 16 vCPUs (Intel Xeon), summing to 3.5 min.", "BoltzTraP2, band interpolation and Boltzmann transport, 4 runs (13 atoms, 6 bands): from 12 s (42 irreducible k-points) to 15 s (236 irreducible k-points) on 4 vCPUs (Intel Xeon), summing to 56 s.", "Together these used 61 vCPU-minutes."]}}